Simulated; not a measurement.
{"formula": "Na4Ag2SbP", "space_group": "Amm2", "property": "Mössbauer parameters", "of": {"nucleus": "121Sb"}, "method": {"name": "r²SCAN", "program": "dft", "known_error": "In our tests its isomer shifts missed 16 measured ones by 0.5 mm/s on average, and its quadrupole couplings missed 83 measured ones of various elements, three of them Sb's, by 10% in the median."}, "notes": ["The parameters are for atoms at rest. Velocities are for the γ ray of 37.13 keV. The coupling is eQVzz, for the ground level's tabulated quadrupole moment Q of −543 mb (Stone, IAEA, INDC(NDS)-0833, 2021).", "The isomer shift is against InSb, from the density at the nucleus by a straight line that is fitted to the measured shifts of 16 sites. In our tests that line put InSb itself at +0.47 mm/s, and not at zero. How well it ranks similar crystals hasn't been tested.", "Spin–orbit coupling is left out, which can move the gradients at and beside Sb. In our tests it moved some heavy elements' by next to nothing, and Bi's in Bi₂Se₃ by over half.", "Where the asymmetry is near 1, the signs and Vzz's axis say little."], "caution": "The crystal's structure or ground state is in some doubt; see the notes after the results.", "structure": {"cell": {"a": 5.639, "b": 8.956, "c": 7.564}, "sites": [["Na", "4d", 0, 0.1712, 0], ["Na", "4e", 0.5, 0.1816, 0.287], ["Ag", "4c", 0.2517, 0, 0.6717], ["Sb", "2a", 0, 0, 0.3681], ["P", "2b", 0.5, 0, 0.9361]], "relaxed_in": "r²SCAN", "starting_structure": "a calculated one from the Open Quantum Materials Database"}, "values": {"sites": {"Sb": {"isomer_shift_mm_per_s": 1.17, "quadrupole_coupling_mm_per_s": -3.41, "Vzz_1e21_V_per_m2": 7.77, "asymmetry": 0.89, "Vzz_axis": "along c"}}}, "ground_state": {"method": "r²SCAN", "program": "dft", "energy_above_hull_meV_per_atom": 11, "magnetic_order": "none"}, "notes_on_the_results": {"notes": ["By Löwdin's projections, Sb's valence shell holds 1.72 s and 4.53 p electrons, of which the p orbital along the axis of Vzz holds 1.42 electrons, and the two across it 1.56 each on average. These counts move charge from anions to cations, so they compare only between sites with like neighbours, and to about 0.03 electron. In our tests an imbalance of under 0.2 electron followed the gradient poorly. In a few test crystals an s electron was worth about −19 mm/s of shift, and a p electron +1.", "The remaining notes are on the crystal's structure and ground state.", "Without spin–orbit coupling, a narrow gap in r²SCAN of a compound of Sb, Te, Hg or Tl can be too wide as well as too narrow."]}, "run_times": {"this_property": ["r²SCAN single point with electric field gradients (8 atoms, 200 k-points): 30 s on 4 vCPUs (Intel Xeon).", "r²SCAN single point (8 atoms, 200 k-points): 35 s on 4 vCPUs (Intel Xeon).", "Together these used 4.3 vCPU-minutes."]}}